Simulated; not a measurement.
{"formula": "Ag2Ta4O11", "space_group": "R-3c", "property": "point defect", "of": {"defect": "interstitial H"}, "method": {"name": "r²SCAN supercell at one k-point, searched from several starting structures in PBEsol, corrected for its size, and set against HSE06's band edges", "program": "VASP 6.6.1, with our DFT code for the band edges and the permittivity, and pydefect 0.10.1 for the correction", "known_error": "Hydrogen's levels were 0.07 eV from measured ones on average in eight semiconductors, though in wide gaps it came out deep where a shallow state is also seen; formation energies were 0.5 eV off for Schottky and Frenkel pairs, nearly all in halides, and a like calculation of neutral oxygen vacancies was 0.8 eV off."}, "notes": ["Charges from +1 to −1 were calculated, in a supercell of 102 atoms whose images lie 10.8 Å apart. There, at one mean-value k-point, away from Γ, VASP relaxed twelve defect structures with PBEsol, and then, with r²SCAN, the best at each charge that the defect held. A relaxation stops, often at its first step in the second functional, once it is predicted to gain under 4 meV more in the first or 8 meV in the second, and that gain is counted. One that runs out of steps may have up to 50 meV left. The size correction (after Kumagai and Oba) uses a static permittivity of 59 to 107 by axis.", "Only its likeliest places were calculated, so a lower one may have been missed. Only the nearest neighbours are listed, so longer bonds may be left out. In such a compound of Ta, HSE06's gap may be too wide as well as too narrow, and the levels' depths err with it. The edges' error also passes into the formation energies of charged states, and of those with a shallow or localised carrier.", "The remaining notes are on the crystal's structure and ground state.", "r²SCAN puts Cu's and Ag's filled d levels too high, so such a compound's gap is typically 0.8 to 1.5 eV too narrow, and can close."], "caution": "Some of these results are doubtful; see the notes after them.", "values": {"host_band_gap_eV": 4.13, "stable_charges": [1, -1], "transition_levels": [{"charges": "+1/-1", "above_valence_band_eV": 3.26, "below_conduction_band_eV": 0.87}], "formation_energy_with_fermi_level_at_valence_band_top_eV": {"+1": -1.29, "-1": 5.23}, "formation_energy_with_fermi_level_in_mid_gap_eV": 0.77, "growth_for_these_energies": {"chemical_potentials_from_elements_at_0_K_eV": {"H": -1.11}, "in_equilibrium_with": ["elemental Ag", "solid Ta₂O₅ (structure by analogy)", "solid H₂O from the Materials Project"]}}, "structure": {"cell": {"a": 6.213, "c": 36.957}, "sites": [["Ag", "12c", 0, 0, 0.1707], ["Ta", "6b", 0, 0, 0], ["Ta", "18e", 0.3635, 0, 0.25], ["O", "12c", 0, 0, 0.0932], ["O", "18e", 0.752, 0, 0.25], ["O", "36f", 0.0347, 0.2768, 0.531]], "relaxed_in": "r²SCAN", "starting_structure": "a calculated one from the Materials Project"}, "ground_state": {"method": "r²SCAN", "program": "our DFT code", "energy_above_hull_meV_per_atom": 0, "magnetic_order": "none"}, "notes_on_the_results": {"notes": ["Aligned by the mean electrostatic potential, HSE06's valence-band top lies 0.83 eV below r²SCAN's, and its conduction-band bottom 0.47 eV above r²SCAN's, whose gap is 2.83 eV with the supercell's settings. These values leave out spin–orbit coupling, which narrows the ground state's gap by 0.04 eV. Unless it is said below, a deep level stays put while those edges move, so its depth changes by that edge's shift.", "The level (+1/−1) takes more than one electron at once (negative U), and there the charge 0 lies 0.68 eV higher with its electron self-trapped (and its self-interaction taken out).", "At a charge of +1, it has 1 O at 0.98 Å, and one Ag atom has moved 0.7 Å away from it. At a charge of −1, it has 1 Ag at 1.75 Å and 1 Ta at 1.84 Å.", "By these energies the crystal can't form from O₂ at 1000 K and 1 bar (−1.10 eV for O), so the growth that needs the least of that gas is taken, whether or not it is the best. From H₂ gas at 1000 K and 1 bar, whatever else that would form, H⁺ costs −1.70 eV with the Fermi level at the valence-band top.", "These further numbers aren't settled. The distortion that traps the electron costs 0.62 eV, so that its light would peak at 3.31 eV.", "With the Fermi level at the valence-band top, the formation energy is 2.65 eV at a charge of 0. By these runs that charge is never stable.", "Steam and hydrogen's other gaseous compounds are counted only as solids at 0 K, so in a crystal that hydrogen reduces easily the true formation energy is higher. With the Fermi level less than 1.29 eV above the valence-band top its energy is below zero, so it would form until it had pushed the Fermi level back."]}, "run_times": {"this_property": ["Our DFT code, r²SCAN single point (34 atoms, 32 k-points): 22 s on 4 vCPUs (Intel Xeon Platinum 8259CL).", "Our DFT code, HSE06 single point with band energies (34 atoms, 32 k-points, bands at 2 k-points): 96 s on 16 vCPUs (AMD EPYC).", "Our DFT code, r²SCAN single point with band energies (34 atoms, 50 k-points, bands at 4 k-points): 31 s on 4 vCPUs (Intel Xeon Platinum 8124M).", "Our DFT code, r²SCAN DFPT Γ-point phonons, permittivity and Born charges with their ground state (34 atoms, 49 k-points, further k-points of its own for the field's response): 2.8 min on 16 vCPUs (AMD EPYC).", "pydefect, finite-size charge corrections, 18 runs: 2 to 6 s each on 4 vCPUs (AMD EPYC), summing to 46 s.", "Its runs, timed or not, include those on the perfect crystal, and any on an element, but not those behind its hull of competing phases."]}}